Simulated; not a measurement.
{"formula": "SrVO3", "space_group": "I4/mcm", "property": "band gap and magnetic moments under pressure", "method": {"name": "r²SCAN+U (U = 1 eV on V), from cells of slightly less and more volume with the shape and atoms relaxed, at 0 K", "program": "dft", "known_error": "In our tests of r²SCAN on nine mostly stiff crystals without moments, the gap's dE/d ln V was on average 1.0 eV from the measured one and its dE/dP 7 meV per GPa, though a soft crystal's error per GPa can be many times that, and those tests say nothing of a magnet's slopes."}, "notes": ["The remaining notes are on the crystal's structure and ground state.", "r²SCAN+U can choose the wrong magnetic order, or give one to a crystal that really has none.", "A U can give moments to a compound with one d electron that really has none, as it does the metal SrVO₃, and VO₂, whose ions really pair.", "With a U, an order of the d orbitals can distort a crystal far more than it really does."], "caution": "Some of these results are doubtful; see the notes after them.", "structure": {"cell": {"a": 5.403, "c": 7.871}, "sites": [["Sr", "4a", 0, 0, 0.25], ["V", "4d", 0, 0.5, 0], ["O", "4b", 0, 0.5, 0.25], ["O", "8h", 0.2416, 0.7416, 0]], "relaxed_in": "r²SCAN+U (U = 1 eV on V)", "starting_structure": "a calculated one from the Open Quantum Materials Database"}, "values": {"gap_slope_with_pressure_meV_per_GPa": null, "gap_slope_with_log_volume_eV": null, "least_direct_gap_slope_with_log_volume_eV": null, "log_moment_slope_with_log_volume": 0.89, "hydrostatic_bulk_modulus_GPa": 176}, "ground_state": {"method": "r²SCAN+U", "program": "dft", "energy_above_hull_meV_per_atom": 0, "band_gap_eV": 0.09, "magnetic_order": "antiferromagnetic"}, "notes_on_the_results": {"notes": ["With 1% less and more volume (steps of 0.01 in ln V), and the shape and atoms relaxed, in the same magnetic order, the pressure changes by +1.80 and −1.72 GPa, which is a bulk modulus of 176 GPa. Each 1% of volume changes a by 0.30% and c by 0.41%.", "The r²SCAN+U gap falls under 0.05 eV, which counts as none, when squeezed, so no slope is given. From the squeezed cell to the stretched one, the conduction bands begin 0.036, 0.089 and 0.137 eV above the top of the valence bands.", "The integral of the spin density's size, which is 0.23 μB per atom, changes by −0.86% when squeezed and by +0.92% when stretched, so d ln m/d ln V is 0.89.", "Its elastic constants didn't settle whether the structure is mechanically stable, and these results are for it with its symmetry kept.", "The remaining notes are on the crystal's structure and ground state.", "The crystal's relaxation began in space group C2/m with 10 atoms in the primitive cell, and ended within 0.03 Å of the higher symmetry of space group I4/mcm."]}, "run_times": {"this_property": ["r²SCAN+U relaxation in a fixed cell, 9 runs (20 atoms, 405 k-points, spin-polarised): from 46 s (1 step) to 2.4 min (4 steps) on 16 vCPUs (AMD EPYC), summing to 15 min.", "r²SCAN+U single point with band energies, 3 runs (20 atoms, 405 k-points, spin-polarised): from 47 s (bands at 111 k-points) to 71 s (bands at 244 k-points) on 16 vCPUs (AMD EPYC), summing to 2.8 min.", "Together these used 4.7 vCPU-hours."]}}